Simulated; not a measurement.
{"formula": "Ag8Au2Ga", "space_group": "C2/m", "property": "Mössbauer parameters", "of": {"nucleus": "197Au"}, "method": {"name": "r²SCAN", "program": "dft", "known_error": "Those of linear gold(I) were 11 to 38% too small, and those of square-planar gold(III) up to 1.9 mm/s off, most of all where the measured one is near zero."}, "notes": ["Spin–orbit coupling is left out, which can move the gradients at and beside Au. In our tests it moved some heavy elements' by next to nothing, and Bi's in Bi₂Se₃ by over half."], "values": {"sites": {"Au": {"isomer_shift_mm_per_s": null, "quadrupole_splitting_mm_per_s": 0.31, "Vzz_1e21_V_per_m2": 2.8, "asymmetry": 0.57, "Vzz_axis": "at 45° to its shortest bond (to Ag)"}}}, "structure": {"cell": {"a": 14.818, "b": 4.095, "c": 6.453, "beta": 104.96}, "sites": [["Ag", "4i", 0.0896, 0, 0.4487], ["Ag", "4i", 0.1806, 0, 0.9095], ["Ag", "4i", 0.3642, 0, 0.8203], ["Ag", "4i", 0.455, 0, 0.2701], ["Au", "4i", 0.2744, 0, 0.3637], ["Ga", "2a", 0, 0, 0]], "relaxed_in": "r²SCAN", "starting_structure": "a calculated one from the Alexandria database"}, "ground_state": {"method": "r²SCAN", "program": "dft", "energy_above_hull_meV_per_atom": 35, "magnetic_order": "none"}, "notes_on_the_results": {"notes": ["The parameters are for atoms at rest. Velocities are for the γ ray of 77.3 keV. The splitting has the sign of eQVzz, for the ground level's tabulated quadrupole moment Q of +547 mb (Stone, IAEA, INDC(NDS)-0833, 2021).", "At Au the isomer shift comes out as +1.11 mm/s.", "At Au, a coarser mesh of k-points changes the quadrupole splitting by 0.03 mm/s.", "By Löwdin's projections in the DFT code, Au's d orbitals hold 9.80 electrons, and dxy + dx²−y² − (dxz + dyz)/2 − dz² is 0.00, with z along the axis of Vzz. These counts move charge from anions to cations, so they compare only between sites with like neighbours, and to about 0.03 electron. A positive imbalance makes Vzz more positive, but uneven p orbitals, which aren't counted, often outweigh it.", "The isomer shift is against a source in Pt, from the density at the nucleus by a straight line that is fitted to the measured shifts of 12 sites. It misses those by nearly a fifth of their range, so the shift isn't given as a value."]}, "run_times": {"this_property": ["r²SCAN single point with electric field gradients (11 atoms, 1,080 k-points): 66 s on 16 vCPUs (Intel Xeon).", "r²SCAN single point with electric field gradients on a coarser k-mesh as a check (11 atoms, 450 k-points): 58 s on 4 vCPUs (Intel Xeon).", "r²SCAN single point (11 atoms, 450 k-points): 26 s on 16 vCPUs (Intel Xeon).", "Together these used 28 vCPU-minutes."]}}